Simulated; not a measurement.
{"formula": "Zn2MnTaO6", "space_group": "P1", "property": "dielectric response", "method": {"name": "r²SCAN+U (U = 1.7 eV on Mn) finite displacements for the vibrations and the Born charges, by forces and Berry phases, and HSE06 perturbation theory for the electronic permittivity, at 0 K, in its magnetic order", "program": "dft", "known_error": "In our tests of this method on magnetic insulators in which HSE06 gave a value, most of them with a U, the electronic permittivity was typically 5% from the measured one (12 crystals, whose mean errors reached 10%), and the static one typically 7% (15, many measured at room temperature, whose mean errors reached 21%)."}, "notes": ["The indices and the reflectance, at normal incidence, hold well below the gap and above the vibrations, and the polarisability is by Clausius and Mossotti's relation. A single permittivity is a mean over directions, and the single index and the reflectance follow from the mean electronic permittivity. The principal indices are listed lowest first, and the birefringence is their spread.", "Tensors have x along a and y in the plane of a and b, and a Born tensor is that of the atom at its site's listed position, with a row for each direction of the field. An element's sites are numbered in the structure's order.", "The listed frequencies are harmonic, at Γ and transverse, with each degenerate set given once. Stability away from Γ wasn't calculated.", "The static permittivity is for a cell that keeps its shape, so it leaves out any part from a piezoelectric strain.", "The values leave out spin–orbit coupling.", "The remaining notes are on the crystal's structure and ground state.", "In our tests on oxides, the gap in r²SCAN with a U missed measured ones by 0.5 eV on average, and was about as often too wide as too narrow.", "r²SCAN+U can choose the wrong magnetic order, or give one to a crystal that really has none."], "caution": "Some of these results are doubtful; see the notes after them.", "values": {"static_permittivity": 25.9, "electronic_permittivity": 4.82, "ionic_permittivity": 21.1, "refractive_index": 2.19, "principal_refractive_indices": [2.097, 2.232, 2.25], "birefringence": 0.153, "reflectance_below_the_gap": 0.14, "electronic_polarisability_Å3_per_formula_unit": 14.4, "static_permittivity_tensor": [[21.0, -2.6, 3.2], [-2.6, 22.6, -0.8], [3.2, -0.8, 34.3]], "electronic_permittivity_tensor": [[4.95, 0.2, -0.15], [0.2, 4.72, 0.24], [-0.15, 0.24, 4.78]], "born_charges_e": [{"site": "Zn1", "mean": 2.3, "tensor": [[2.37, 0.05, 0.04], [0.06, 2.57, 0.2], [-0.09, 0.05, 1.94]]}, {"site": "Zn2", "mean": 2.39, "tensor": [[2.43, -0.11, -0.11], [0.26, 2.33, -0.17], [-0.07, 0.08, 2.41]]}, {"site": "Mn", "mean": 3.75, "tensor": [[3.92, 0.75, -0.24], [-0.09, 3.39, 0.4], [-0.25, 0.42, 3.92]]}, {"site": "Ta", "mean": 7.02, "tensor": [[7.16, -0.62, -0.21], [0.57, 6.8, 0.36], [0.19, 0.26, 7.11]]}, {"site": "O1", "mean": -2.56, "tensor": [[-2.69, 0.63, 1.21], [0.43, -2.37, -0.57], [1.22, -0.56, -2.62]]}, {"site": "O2", "mean": -2.55, "tensor": [[-2.12, -0.59, 0.58], [-0.55, -3.28, 0.77], [0.64, 0.94, -2.26]]}, {"site": "O3", "mean": -2.55, "tensor": [[-2.2, -0.38, 0.2], [-0.48, -2.8, 0.99], [0.02, 0.83, -2.66]]}, {"site": "O4", "mean": -2.65, "tensor": [[-2.78, 0.84, 1.02], [0.75, -2.55, -0.91], [1.03, -1.12, -2.62]]}, {"site": "O5", "mean": -2.49, "tensor": [[-2.86, -0.26, -1.09], [-0.44, -2.07, -0.65], [-1.0, -0.59, -2.55]]}, {"site": "O6", "mean": -2.64, "tensor": [[-3.23, -0.29, -1.4], [-0.52, -2.02, -0.42], [-1.68, -0.32, -2.67]]}], "infrared_active_frequencies_cm-1": [68, 121, 132, 163, 167, 187, 196, 207, 232, 244, 261, 274, 306, 333, 366, 412, 418, 436, 465, 481, 507, 548, 560, 583, 604, 613, 784], "permittivity_that_each_adds": [0.93, 3.44, 1.45, 0.12, 0.69, 0.1, 2.45, 2.0, 2.61, 0.78, 0.57, 0.19, 0.58, 0.15, 1.0, 0.2, 0.74, 0.83, 0.48, 0.27, 0.58, 0.08, 0.34, 0.13, 0.32, 0.1, 0.01], "other_optical_frequencies_cm-1": [], "highest_polar_longitudinal_frequency_cm-1": 800}, "structure": {"cell": {"a": 5.063, "b": 5.193, "c": 5.382, "alpha": 63.14, "beta": 89.75, "gamma": 61.9}, "sites": [["Zn", "1a", 0, 0, 0], ["Zn", "1a", 0.499, 0.017, 0.459], ["Mn", "1a", 0.7733, 0.4603, 0.3181], ["Ta", "1a", 0.2698, 0.4644, 0.8115], ["O", "1a", 0.0275, 0.5798, 0.0883], ["O", "1a", 0.1905, 0.9177, 0.6325], ["O", "1a", 0.3734, 0.9916, 0.0978], ["O", "1a", 0.5442, 0.3076, 0.587], ["O", "1a", 0.6637, 0.2978, 0.1038], ["O", "1a", 0.8992, 0.5745, 0.58]], "relaxed_in": "r²SCAN+U (U = 1.7 eV on Mn)", "starting_structure": "a calculated one from the Alexandria database"}, "ground_state": {"method": "r²SCAN+U", "program": "dft", "energy_above_hull_meV_per_atom": 56, "magnetic_order": "antiferromagnetic"}, "notes_on_the_results": {"notes": ["Those differ slightly, which adds to the error of any difference between the runs, and can by itself fail a check.", "Perturbation theory here doesn't take r²SCAN with spin, so the electronic permittivity is HSE06's, on the same structure. The field's k-mesh was a little too coarse. So HSE06's response is corrected by half of the change that PBEsol+U shows from that mesh to a converged one, since HSE06's electronic permittivity changed by about that share in our tests. Uncorrected, the mean electronic permittivity is 4.76.", "Of the 21.1 that the ions add to the mean permittivity, 3.44 comes from the vibration at 121 cm⁻¹ (kinetic energy 60% Zn and 32% O), 2.61 from that at 232 cm⁻¹ (54% O, 23% Ta and 21% Zn) and 2.45 from that at 196 cm⁻¹ (46% Mn, 32% O and 13% Zn). The lowest vibration that adds 0.1 or more is at 68 cm⁻¹ (84% Zn and 12% Ta), and adds 0.93. The polar vibrations' mean frequency, weighted by what each adds and taken over inverse squares, is 166 cm⁻¹.", "The lowest optical vibration's kinetic energy is 84% Zn and 12% Ta, and the highest one's 100% O.", "Where the gap without exact exchange is narrow or closed, as it is here, HSE06's electronic permittivity can be far off.", "For comparison, the crystal was relaxed again and calculated wholly in PBEsol, with a U of 3.9 eV on Mn. Its volume there is 0.2% smaller. Its gap on the k-mesh is then 1.23 eV. That gives a mean electronic permittivity of 6.04 and a static one of 28.0, with the lowest vibration at 61 cm⁻¹. That relaxation, and any run in PBEsol with phonons or Berry phases, count in this record's times, but not in its values."]}, "run_times": {"this_property": ["r²SCAN+U finite-difference Γ-point phonons with their ground state (20 atoms, 72 k-points, spin-polarised): 29 min on 16 vCPUs (Intel Xeon).", "r²SCAN+U single point with Berry-phase polarisation, 61 runs (20 atoms, 144 k-points, spin-polarised): 34 s to 3.0 min each on 16 vCPUs (Intel Xeon), summing to 55 min.", "HSE06 single point (20 atoms, 24 k-points, spin-polarised): 5.3 min on 16 vCPUs (Intel Xeon).", "HSE06 DFPT permittivity and Born charges with their ground state (20 atoms, 24 k-points, spin-polarised): 27 min on 32 vCPUs (Intel Xeon).", "PBEsol+U single point, 6 runs (20 atoms, spin-polarised): from 10 s (24 k-points, light settings) to 49 s (48 k-points) on 4 vCPUs (Intel Xeon), summing to 2.1 min.", "PBEsol+U single point, 2 runs (20 atoms, 192 k-points, spin-polarised): 47 to 61 s each on 16 vCPUs (Intel Xeon).", "PBEsol+U search for the lowest filling of the orbitals, 3 runs (20 atoms, 12 k-points, spin-polarised, light settings): 6 to 14 s each on 4 vCPUs (Intel Xeon), summing to 27 s.", "PBEsol+U single point with band energies, 4 runs (20 atoms, 192 k-points, spin-polarised): from 45 s (bands at 29 k-points) to 3.0 min (bands at 154 k-points) on 16 vCPUs, summing to 6.6 min.", "PBEsol+U DFPT permittivity and Born charges with their ground state (20 atoms, 24 k-points, spin-polarised): 2.2 min on 16 vCPUs (Intel Xeon).", "PBEsol+U DFPT permittivity and Born charges with their ground state (20 atoms, 108 k-points, further k-points of its own for the field's response, spin-polarised): 2.6 min on 16 vCPUs (Intel Xeon).", "PBEsol+U relaxation (20 atoms, 48 k-points, spin-polarised, 7 steps): 35 s on 16 vCPUs (Intel Xeon).", "PBEsol+U DFPT Γ-point phonons, permittivity and Born charges with their ground state (20 atoms, 108 k-points, further k-points of its own for the field's response, spin-polarised): 10 min on 16 vCPUs (Intel Xeon).", "Together these used 45 vCPU-hours."]}}